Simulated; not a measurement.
{"formula": "TbPO4", "space_group": "I4_1/amd", "property": "relaxed structure and ground state", "method": {"name": "revPBE+D3", "program": "our DFT code", "in_general": "The crystal is relaxed with density functional theory in our DFT code, a plane-wave PAW code, using revPBE+D3, with spin. That is revPBE, a GGA functional, with the D3(BJ) correction for dispersion forces. DFT starts from a learned potential's guess (PET-MAD or PET-OMat) where that lies near the starting structure, and from the starting structure too where the guess goes far. A few collinear magnetic orders are tried wherever a moment survives, and the relaxation keeps the starting symmetry unless such an order lowers it. All this is at 0 K, for perfectly ordered crystals, without zero-point energy, spin–orbit coupling or a Hubbard U.", "caveats": ["Holding 4f in the core can leave false steps in formation energy against La and Lu, which keep it in the valence. We haven't measured them in revPBE+D3. A frozen 4f shell overstates the lanthanides' contraction. In our r²SCAN tests against measured cells, insulators' volumes were typically 2% too large with Pr or Nd and 1 to 2% too small with Dy to Tm, against 0.5% too large with Y, La or Lu.", "Our PAW files hold the 4f electrons of Tb in the core, as those of a trivalent ion, so its 4f moments and levels are left out unless a method treats that shell by name."]}, "notes": ["Tb is calculated as trivalent, with its 4f electrons held in the core, so their moment and levels are left out. Its PAW file is pslibrary's, regenerated by Quantum ESPRESSO 7.5's atomic code with an added f projector that was set by agreement with VASP.", "Holding 4f in the core can leave false steps in formation energy against La and Lu, which keep it in the valence. We haven't measured them in revPBE+D3. A frozen 4f shell overstates the lanthanides' contraction. In our r²SCAN tests against measured cells, insulators' volumes were typically 2% too large with Pr or Nd and 1 to 2% too small with Dy to Tm, against 0.5% too large with Y, La or Lu."], "values": {"volume_Å3_per_atom": 12.2, "density_g_per_cm3": 5.76, "formation_energy_eV_per_atom": -2.994, "band_gap_eV": 6.12, "least_direct_gap_eV": 6.12, "magnetic_order_without_4f_moments": "none"}, "structure": {"origin_choice": 2, "cell": {"a": 6.94, "c": 6.079}, "sites": [["Tb", "4a", 0, 0.75, 0.125], ["P", "4b", 0, 0.25, 0.375], ["O", "16h", 0, 0.0747, 0.2159]], "relaxed_in": "revPBE+D3", "starting_structure": "a measured one from the Crystallography Open Database", "before_relaxation": {"space_group": "I4_1/amd", "origin_choice": 2, "cell": {"a": 6.931, "c": 6.061}, "sites": [["Tb", "4a", 0, 0.75, 0.125], ["P", "4b", 0, 0.25, 0.375], ["O", "16h", 0, 0.0764, 0.2175]]}}, "measured": ["Measured at an unlisted temperature: a = 6.931 Å and c = 6.061 Å (Ni et al., American Mineralogist 80, 21, 1995; COD 9001655). The relaxed volume is 0.6% larger. In the measured cell, the relaxed fractional coordinates put every atom within 0.02 Å of its measured place."], "notes_on_the_results": {"notes": ["Relaxed TbPO₄: space group I4_1/amd, 12 atoms in the primitive cell, 12.20 Å³ per atom, 5.76 g/cm³", "Neighbours: Tb has 8 O (4 at 2.32 and 4 at 2.40 Å) [distorted TbO₈ triangular dodecahedron]. P has 4 O at 1.55 Å. O has 1 P at 1.55 Å and 2 Tb at 2.32 and 2.40 Å. The shortest Tb–Tb distance is 3.79 Å.", "Formation energy: −2.994 eV per atom, from hcp Tb (space group P6_3/mmc), black P (space group Cmce; measured enthalpies start from red P or else from white P, which lies higher) and O₂ molecules.", "Magnetism: no moments survive from a start with parallel spins. Tb's 4f moment is left out, since its 4f electrons are held in the core.", "Band gap (revPBE+D3): 6.12 eV, direct, at Γ."]}, "run_times": {"this_calculation": ["Our DFT code, revPBE+D3 single point, 2 runs (12 atoms): 7 s (4×4×4 k-mesh, spin-polarised) and 8 s (256 k-points) on 4 vCPUs.", "Our DFT code, revPBE+D3 relaxation (12 atoms, 4×4×4 k-mesh, 6 steps): 18 s on 4 vCPUs (AMD EPYC).", "Our DFT code, revPBE+D3 single point with band energies, 3 runs (12 atoms, 4×4×4 k-mesh): from 6 s (bands at 16 k-points) to 11 s (bands at 60 k-points) on 4 vCPUs (AMD EPYC), summing to 23 s.", "s-dftd3, D3 dispersion energies at several volumes (12 atoms): 1 s on 4 vCPUs (Intel Xeon).", "Together these used 3.8 vCPU-minutes."]}}